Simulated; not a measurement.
{"formula": "BaYF6", "space_group": "P-1", "property": "spin–orbit splittings at the band edges", "method": {"name": "r²SCAN with spin–orbit coupling", "program": "dft", "known_error": "In our tests on 11 semiconductors with no atom heavier than tellurium, r²SCAN's split-off energies were typically 5% under the measured ones (in Carrier and Wei, arXiv:cond-mat/0403409), while its gaps are usually too narrow, and its spin splittings have had only one test against measurement (Sakano et al., arXiv:1205.3005)."}, "notes": ["The bands, and so the gap, were made self-consistent with spin–orbit coupling, with no atom moved.", "The crystal has an inversion, which with time reversal keeps every level twofold, so no band's spins are split.", "Coordinates of k are in the reciprocal axes of the conventional cell.", "The remaining notes are on the crystal's structure and ground state.", "DFT overbinds the F₃⁻ ion. In our test of the free ion, F⁻ and F₂ bind by 1.03 eV in CCSD(T), but by 1.76 in r²SCAN and 1.24 in HSE06. So a crystal that holds it can seem more stable than it is, by about that difference for each ion. In our tests on three salts of Br₃⁻ and I₃⁻, which are measured from the solid halogens, r²SCAN and HSE06 differed by under 0.1 eV, against 0.6 to 0.7 for those of F₃⁻.", "The gap of a halide in r²SCAN is typically 25 to 35% too narrow, by our tests."], "caution": "The crystal's structure or ground state is in some doubt; see the notes after the results.", "structure": {"cell": {"a": 7.541, "b": 8.532, "c": 8.686, "alpha": 95.35, "beta": 118.54, "gamma": 95.43}, "sites": [["Ba", "2i", 0.2232, 0.4278, 0.242], ["Ba", "2i", 0.2551, 0.318, 0.7505], ["Y", "2i", 0.2757, 0.9029, 0.2115], ["Y", "2i", 0.3229, 0.7683, 0.7327], ["F", "1a", 0, 0, 0], ["F", "1f", 0.5, 0, 0.5], ["F", "2i", 0.0154, 0.6829, 0.1027], ["F", "2i", 0.0422, 0.1809, 0.3684], ["F", "2i", 0.0729, 0.5749, 0.6803], ["F", "2i", 0.09, 0.0014, 0.3925], ["F", "2i", 0.1584, 0.7989, 0.4337], ["F", "2i", 0.277, 0.8142, 0.9646], ["F", "2i", 0.3551, 0.5595, 0.5726], ["F", "2i", 0.3829, 0.0303, 0.7632], ["F", "2i", 0.3644, 0.1622, 0.2264], ["F", "2i", 0.4358, 0.6996, 0.2934], ["F", "2i", 0.4766, 0.386, 0.0876]], "relaxed_in": "r²SCAN", "starting_structure": "a guess, made by putting other elements into another crystal's structure, and relaxing or resizing it with learned potentials"}, "values": {"r²SCAN_gap_without_the_coupling_eV": 1.2, "r²SCAN_gap_with_the_coupling_eV": 1.2, "valence_top_at": "near k = (−0.25, 0.29, 0.21)", "conduction_bottom_at": "zone-boundary point k = (0, 0.5, 0)", "valence_spin_splitting_meV": 0, "valence_spin_splitting_coefficient_α_eV_Å": 0, "conduction_spin_splitting_meV": 0, "conduction_spin_splitting_coefficient_α_eV_Å": 0}, "ground_state": {"method": "r²SCAN", "program": "dft", "energy_above_hull_meV_per_atom": 81, "magnetic_order": "none"}, "notes_on_the_results": {"notes": ["Without the coupling, neither edge is a threefold level that lies clear of the other bands, so no split-off energy is given.", "The remaining notes are on the crystal's structure and ground state.", "The crystal's relaxation moved far from the starting structure."]}, "run_times": {"this_property": ["r²SCAN+SOC single point with band energies (32 atoms, 3×3×3 k-mesh, with a search for the band edges over many further k-points): 34 s on 16 vCPUs (AMD EPYC)."]}}